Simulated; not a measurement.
{"formula": "MgZn5", "space_group": "P6/mmm", "property": "Bader charges", "method": {"name": "r²SCAN, with Bader's analysis of the density", "program": "our DFT code", "known_error": "In our tests on over 100 crystals, our DFT code's and VASP's mean charges of an element differed by 0.01 e in the median, and by about 0.3 e at most, in perchlorates, where our DFT code's match a calculation with all the electrons."}, "notes": ["Sites are numbered by element in the order of the structure's list, and are given only where an element's atoms differ by 0.05 e or more.", "A Bader charge is not an oxidation state: in a salt it's usually smaller, and in an alloy it also counts how the atoms share the space.", "Our own script averages the atoms' charges, and gives any maximum of the density on a bond between two like atoms of a non-metal or metalloid to those atoms.", "Electrons between the atoms, as in an electride, count as an atom's unless the density has a maximum there."], "structure": {"cell": {"a": 5.117, "c": 4.201}, "sites": [["Mg", "1a", 0, 0, 0], ["Zn", "2c", "1/3", "2/3", 0], ["Zn", "3g", 0.5, 0, 0.5]], "relaxed_in": "r²SCAN", "starting_structure": "a calculated one from the Alexandria database"}, "values": {"mean_charges_e": {"Mg": 1.58, "Zn": -0.32}, "charges_of_unlike_sites_e": {"Zn1": -0.39, "Zn2": -0.27}, "mean_basin_volumes_Å3": {"Mg": 7.3, "Zn": 17.6}}, "ground_state": {"method": "r²SCAN", "program": "our DFT code", "energy_above_hull_meV_per_atom": 58, "magnetic_order": "none"}, "notes_on_the_results": {"notes": ["The remaining notes are on the crystal's structure and ground state.", "The crystal's relaxation began in space group P-62m with 6 atoms in the primitive cell, and ended within 0.03 Å of the higher symmetry of space group P6/mmm."]}, "run_times": {"this_property": ["Our DFT code, r²SCAN single point with Bader charges (6 atoms, 1,200 k-points): 33 s on 4 vCPUs (Intel Xeon)."]}}